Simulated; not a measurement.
{"formula": "NaMnAs2O7", "space_group": "C2", "property": "effective masses", "method": {"name": "r²SCAN+U without spin–orbit coupling or phonons, as the bare bands' conductivity masses, averaged over each edge's carriers at 300 K", "program": "The DFT code and BoltzTraP2 26.3.1", "known_error": "We have no test on magnets, whose masses depend strongly on the functional and the U."}, "notes": ["A carrier's mass is the harmonic mean over directions.", "The distance to the next band is the least at one k-point, among the states within 0.1 eV of the edge.", "The moments are held in their order, which a real crystal may have lost at 300 K. Another order, even of nearly the same energy, can halve or double a heavy mass.", "Values are capped at 50 mₑ. A heavier mass is only rough, and the interpolation's noise can make it far too light.", "These masses can depend strongly on the U, and with the same U two codes differed by a quarter in one of our tests. Real carriers in such a crystal may hop as small polarons, which are left out.", "The remaining notes are on the crystal's structure and ground state.", "In our tests on oxides, the gap in r²SCAN with a U missed measured ones by 0.5 eV on average, and was about as often too wide as too narrow.", "r²SCAN+U can choose the wrong magnetic order, or give one to a crystal that really has none."], "caution": "Some of these results are doubtful; see the notes after them.", "structure": {"cell": {"a": 6.714, "b": 8.578, "c": 4.71, "beta": 98.91}, "sites": [["Na", "2a", 0, 0, 0], ["Mn", "2a", 0, 0.6179, 0], ["As", "4c", 0.2232, 0.2796, 0.4152], ["O", "2b", 0, 0.1963, 0.5], ["O", "4c", 0.1218, 0.7924, 0.2725], ["O", "4c", 0.1797, 0.4468, 0.2423], ["O", "4c", 0.2215, 0.6292, 0.7949]], "relaxed_in": "r²SCAN+U (U = 1.7 eV on Mn)", "starting_structure": "a calculated one from the Alexandria database"}, "values": {"electron_mass_mₑ": 1.7, "electron_masses_by_direction_mₑ": {"at 21° from [101]": 1.0, "along b": 1.5, "along [10−1]": 8.2}, "electron_density_of_states_mass_mₑ": 2.3, "effective_density_of_conduction_states_at_300_K_per_cm3": 8.5e+19, "distance_to_the_next_conduction_band_of_its_spin_eV": 2.04, "hole_mass_mₑ": 1.0, "hole_masses_by_direction_mₑ": {"at 23° from [101]": 0.57, "along b": 0.88, "at 3° from [10−1]": "over 50"}, "hole_density_of_states_mass_mₑ": 2.8, "effective_density_of_valence_states_at_300_K_per_cm3": 1.2e+20, "distance_to_the_next_valence_band_of_its_spin_eV": 1.02}, "ground_state": {"method": "r²SCAN+U", "program": "dft", "energy_above_hull_meV_per_atom": 0, "magnetic_order": "antiferromagnetic"}, "notes_on_the_results": {"notes": ["Holes: 0.57 mₑ at 23° from [101], 0.88 along b and 5400 at 3° from [10−1], with a harmonic mean of 1.04. Their density-of-states mass, with all bands and valleys, is 2.85 mₑ. At the edge's own wavevector, the next band of its spin lies 1.19 eV lower. Among the states within 0.1 eV of the edge, that vertical distance falls to about 1.02 eV.", "The gap of these bands, 0.97 eV, is well under HSE06's, 2.40, but HSE06 can overstate the gaps of such compounds, so either may be the nearer.", "The magnetic cell is twice as large as the crystal's primitive cell. That folds the bands, so the next band can be the same one, brought from another wavevector."]}, "run_times": {"this_property": ["r²SCAN+U single point with band energies, 6 runs (22 atoms, 144 k-points, spin-polarised): from 15 s (bands at 1 k-point) to 2.6 min (bands at 293 k-points) on 16 vCPUs, summing to 9.7 min.", "BoltzTraP2, band interpolation and Boltzmann transport (22 atoms, 4 bands, 572 irreducible k-points): 5 s on 4 vCPUs (AMD EPYC).", "Together these used 2.6 vCPU-hours."]}}